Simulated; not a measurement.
{"formula": "RbPb2PuO6", "space_group": "R3", "property": "relaxed structure and formation energy", "method": {"name": "r²SCAN+U (U = 1 eV on Pu)", "program": "dft", "known_error": "On 18 oxides and halides of Np and Pu in our tests, each left out of the fit of its elements' energies, it missed measured formation enthalpies by 0.04 eV per atom on average, but, partly against estimated enthalpies, it put some halides 0.05 to 0.27 too low."}, "notes": ["A learned potential took the relaxation's first steps, and DFT finished it. No distortion of lower symmetry was looked for, except any that an order of spins or orbitals brings, so the crystal may be unstable against one.", "The values with spin–orbit coupling rest on a further run, with no atom moved and the spins started along c. All the others leave it out. Without spin–orbit coupling, the formation energy of a compound of Pb or Bi is probably too low.", "The hull is built from a list of measured and predicted phases of these elements, in the same method. Most of those were relaxed by a learned potential and then loosely by DFT, which in a few left the potential's cell as it was.", "The energies of the metals with a U, and of O₂, F₂ and Cl₂, each have a shift that is fitted to measured formation enthalpies.", "The density takes Pu's mass number as 244.", "A label such as Pb1 counts that element's sites, in the structure's order.", "The formation energy is relative to bcc Rb, fcc Pb, Pu's fitted energy and O₂'s fitted energy.", "Our list of phases has no other structure of this formula, so none was compared.", "The moments on plutonium are the spins alone, without the orbital moment, which opposes the spin and is usually as large or larger. The real moments on plutonium, and their order, may be quite different, or they may vanish.", "Plutonium has no stable isotope, so this crystal is radioactive.", "Its gap is called direct or indirect in the zone of the magnetic cell, which is twice as large as the crystal's primitive cell and folds its bands.", "The formation energy isn't corrected for spin–orbit coupling.", "In our tests on NpO₂ and PuO₂, the gap in r²SCAN+U was 0.9 to 1.4 eV too narrow (against the measured gaps in McCleskey et al., J. Appl. Phys. 113, 013515, 2013).", "With spin–orbit coupling a gap in r²SCAN+U is usually too narrow, so it needn't be nearer the real one than the gap without.", "r²SCAN+U can choose the wrong magnetic order, or give one to a crystal that really has none."], "caution": "Some of these results are doubtful; see the notes after them.", "values": {"formation_energy_eV_per_atom": -1.835, "energy_above_hull_meV_per_atom": 170, "band_gap_eV": 1.61, "gap_is_direct": false, "least_direct_gap_eV": 1.7, "density_g_per_cm3": 7.59, "volume_Å3_per_atom": 18.38, "magnetic_order": "antiferromagnetic", "kind_of_order_is_decided_in_this_method": true, "net_moment_μB_per_formula_unit": 0.0, "band_gap_with_spin_orbit_eV": 1.28, "dimensions_of_bonding": 3, "is_polar": true, "nearest_neighbours_Å": {"Pu–O": 2.01, "Pb–O": 2.4, "Rb–O": 2.72}, "neighbours": {"Rb": "6 O (3 at 2.72 and 3 at 3.15 Å) [RbO₆ octahedron, uneven bonds, angles 78 to 106°]", "Pb1": "6 O (3 at 2.40 and 3 at 2.67 Å)", "Pb2": "6 O (3 at 2.43 and 3 at 2.74 Å)", "Pu": "6 O (3 at 2.01 and 3 at 2.03 Å) [PuO₆ octahedron, angles 86 to 94°]", "O1": "1 Pu at 2.03 Å, 2 Pb at 2.43 and 2.67 Å and 1 Rb at 3.15 Å", "O2": "1 Pu at 2.01 Å, 2 Pb at 2.40 and 2.74 Å and 1 Rb at 2.72 Å"}, "shortest_distances_of_other_pairs_Å": {"Pb–Pu": 3.47, "Rb–Pb": 3.53}, "lowest_mixture_of_other_formulas": [{"formula": "Rb2Pb3O7", "space_group": "Pnma", "share_of_atoms": 0.4, "formation_energy_eV_per_atom": -1.312, "structure_is_by_analogy": true}, {"formula": "PuO2", "space_group": "Fm-3m", "share_of_atoms": 0.25, "formation_energy_eV_per_atom": -3.613, "structure_is_from": "the Materials Project"}, {"formula": "Pb3O4", "space_group": "P4_2/mbc", "share_of_atoms": 0.233, "formation_energy_eV_per_atom": -1.251, "structure_is_from": "the Materials Project"}, {"formula": "Rb2PuO4", "space_group": "I4/mmm", "share_of_atoms": 0.117, "formation_energy_eV_per_atom": -2.441, "structure_is_from": "the Materials Project"}], "energy_above_that_mixture_meV_per_atom": 170}, "structure": {"cell": {"a": 6.202, "c": 16.55}, "sites": [["Rb", "3a", 0, 0, 0], ["Pb", "3a", 0, 0, 0.2132], ["Pb", "3a", 0, 0, 0.7386], ["Pu", "3a", 0, 0, 0.5287], ["O", "9b", 0.0074, 0.2803, 0.4636], ["O", "9b", 0.098, 0.7037, 0.2701]], "relaxed_in": "r²SCAN+U (U = 1 eV on Pu)", "before_relaxation": {"source": "a calculated one from the Alexandria database", "space_group": "R3", "cell": {"a": 6.244, "c": 16.953}, "sites": [["Rb", "3a", 0, 0, 0], ["Pb", "3a", 0, 0, 0.213], ["Pb", "3a", 0, 0, 0.7408], ["Pu", "3a", 0, 0, 0.5313], ["O", "9b", 0.0114, 0.2832, 0.4668], ["O", "9b", 0.0986, 0.7059, 0.2709]]}}, "notes_on_the_results": {"notes": ["Through its 6 O, Pb1 shares edges with 3 Pu, and corners with 6 Pb (Pb–O–Pb 114 to 137°). Through its 6 O, Pb2 shares a face with 1 Pu, and corners with 6 Pb (Pb–O–Pb 114 to 137°) and 3 Pu. Through its 6 O, Pu shares a face with 1 Pb, edges with 3 Pb, and corners with 3 Pb. That count leaves out Rb.", "Occupations of the f shells' natural orbitals, out of 1 for each spin, with U = 1 eV on Pu: Pu, majority 0.99, 0.52 × 2, 0.51, 0.25, 0.22 × 2 and minority 0.34 × 3, 0.21, 0.19 × 2, 0.01. These 5f orbitals are found without spin–orbit coupling, which would mix them, so the real states are combinations of them.", "The electrons with a U may settle in several states, and this is the lowest that a search found in this cell."]}, "run_times": {"relaxation_and_ground_state": ["The learned potential PET-OMat, first guess at the structure, which DFT may not use (10 atoms): 10 s on 4 vCPUs (AMD EPYC).", "r²SCAN+U single point, 9 runs: from 17 s (10 atoms, 50 k-points, light settings) to 1.8 min (10 atoms, 6×6×6 k-mesh, spin-polarised) on 4 vCPUs (Intel Xeon), summing to 7.6 min.", "r²SCAN+U single point, 4 runs (spin-polarised): from 22 s (10 atoms, 4×4×4 k-mesh) to 62 s (20 atoms, 32 k-points, light settings) on 16 vCPUs (Intel Xeon), summing to 2.9 min.", "r²SCAN+U search for the lowest filling of the orbitals, 2 runs (spin-polarised, light settings): 72 s (20 atoms, 12 k-points) and 90 s (10 atoms, 16 k-points) on 4 vCPUs (Intel Xeon).", "r²SCAN+U relaxation (10 atoms, 4×4×4 k-mesh, spin-polarised, 14 steps): 90 s on 16 vCPUs (Intel Xeon).", "r²SCAN+U single point with band energies, 3 runs (20 atoms, spin-polarised): from 40 s (18 k-points, bands at 13 k-points) to 3.2 min (108 k-points, bands at 133 k-points) on 16 vCPUs (Intel Xeon), summing to 6.0 min.", "r²SCAN+U+SOC single point with band energies (20 atoms, 18 k-points, bands at 13 k-points): 6.3 min on 16 vCPUs (Intel Xeon).", "r²SCAN+U+SOC single point with band energies (20 atoms, 18 k-points, with a search for the band edges over many further k-points): 52 min on 32 vCPUs (Intel Xeon).", "Together these used 33 vCPU-hours."]}}